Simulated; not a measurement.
{"formula": "LaFeZr2N4", "space_group": "Cmcm", "property": "magnetic ground state among collinear orders", "method": {"name": "r²SCAN", "program": "dft", "known_error": "On metals of V to Ni other than oxides and halides in our tests, it told rightly whether a magnet has a net moment or is an antiferromagnet in 82 of 96, made strong magnets' net moments 14% too large on average, and gave moments to 13 of 22 that have no magnetic order. Its competing phases and elements may have used any of our builds. Put on one zero, their energies agreed within 0.13 meV per atom in nine of ten, but about one magnetic run in fifty ended in another state."}, "notes": ["The moments are spins alone, and a site's is that within a sphere whose radius is about 0.4 of its atom's shortest bond.", "A label such as N3 counts that element's sites, in the structure's order.", "Plain r²SCAN's moments in the antiferromagnetic metals that we tested were about right where the measured ones are large, but 1 to 2 μB too high where those are about 2 μB or less. Plain r²SCAN also gives moments, small or large, to many metals that have no magnetic order.", "r²SCAN puts the magnetic metals Cr, Fe and Co too low in energy beside many of their compounds, so this crystal's energy above the hull may be too high."], "caution": "Some of these results are doubtful; see the notes after them.", "values": {"magnetic_order": "antiferromagnetic", "kind_of_order_is_decided_in_this_method": true, "net_moment_μB_per_formula_unit": 0.0, "site_moments_μB": {"Fe": [2.35, -2.35], "N3": [0.06, -0.06]}, "list_of_orders": [{"order": "parallel spins", "energy_meV_per_magnetic_atom": 0}, {"order": "spins opposed in all of the Fe–Fe pairs at 3.32 Å, half at 5.83 Å and half at 6.70 Å", "energy_meV_per_magnetic_atom": 0.2}, {"order": "the ground state's order (spins opposed in all of the Fe–Fe pairs at 3.32 Å, half at 5.83 Å and none at 6.70 Å)", "energy_meV_per_magnetic_atom": 1.5}, {"order": "spins opposed in all of the Fe–Fe pairs at 3.32 Å, half at 5.83 Å and all at 6.70 Å", "energy_meV_per_magnetic_atom": 3.2}]}, "structure": {"cell": {"a": 3.31, "b": 11.16, "c": 11.175}, "sites": [["La", "4c", 0, 0.1023, 0.25], ["Fe", "4c", 0, 0.8397, 0.25], ["Zr", "8f", 0, 0.367, 0.0499], ["N", "4a", 0, 0, 0], ["N", "4c", 0, 0.4342, 0.25], ["N", "8f", 0, 0.2651, 0.6117]], "relaxed_in": "r²SCAN", "starting_structure": "a calculated one from the Alexandria database"}, "ground_state": {"method": "r²SCAN", "program": "dft", "energy_above_hull_meV_per_atom": 52}, "notes_on_the_results": {"notes": ["By their coarse meshes of k-points, the list's energies can be several meV off.", "Spins are opposed in all of the Fe–Fe pairs at 3.31 Å. The spins form (110) layers 1.0 to 2.2 Å apart, two up and two down.", "This is the lowest state found from 13 collinear starts. The list's distances and energies, per Fe, are from rougher runs with fewer k-points, on the structure relaxed from parallel spins. With the two compared states relaxed and with the full k-points, this state lies 26 meV per Fe below parallel spins. The list leaves out further states, from +15.9 up.", "By our own fit to the orders' energies, the couplings compete. So a non-collinear order, which this search leaves out, is likely to be lower.", "In its magnetic order, a distortion strains the crystal by up to 0.2% and shifts atoms by up to 0.02 Å, which is averaged out in the structure that is given."]}}